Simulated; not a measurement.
{"formula": "MoSBr", "space_group": "F-43m", "property": "elastic stiffness", "method": {"name": "r²SCAN, from the stresses under strains of about 1% with the atoms relaxed, at 0 K", "program": "dft", "known_error": "In our tests of r²SCAN on semiconductors and insulators without moments, the bulk modulus was typically 6% from the measured one (167 crystals), and the shear modulus 4%, mostly too high (57)."}, "notes": ["The constants are the independent ones, in Voigt's notation.", "The first three moduli are a polycrystal's, as Hill's means of Reuss's and Voigt's bounds, and they give the sound speeds and the Debye temperature. The hydrostatic bulk modulus is a single crystal's, in the limit of zero pressure. The minimum conductivity is Cahill's estimate of what vibrations alone would carry in the same solid fully disordered, at high temperature, and isn't the crystal's.", "An elastically stable crystal can still have unstable vibrations."], "values": {"bulk_modulus_GPa": 58.4, "shear_modulus_GPa": 36.6, "young_modulus_GPa": 90.8, "poisson_ratio": 0.24, "elastically_stable": true, "elastic_constants_GPa": {"C11": 95.6, "C12": 39.8, "C44": 43.9}, "density_g_per_cm3": 5.48, "hydrostatic_bulk_modulus_GPa": 58.4, "bulk_modulus_bounds_GPa": [58.4, 58.4], "shear_modulus_bounds_GPa": [35.7, 37.5], "universal_anisotropy_index": 0.25, "bulk_over_shear_modulus": 1.6, "young_moduli_along_x_y_z_GPa": [72.2, 72.2, 72.2], "linear_compressibilities_along_x_y_z_per_TPa": [5.71, 5.71, 5.71], "longitudinal_sound_speed_km_per_s": 4.42, "transverse_sound_speed_km_per_s": 2.58, "mean_sound_speed_km_per_s": 2.87, "debye_temperature_K": 309, "minimum_lattice_thermal_conductivity_W_per_m_K": 0.7}, "structure": {"cell": {"a": 10.027}, "sites": [["Mo", "16e", 0.0976, 0.0976, 0.0976], ["S", "16e", 0.8689, 0.8689, 0.8689], ["Br", "16e", 0.3718, 0.3718, 0.3718]], "relaxed_in": "r²SCAN", "starting_structure": "a calculated one from the Materials Project"}, "ground_state": {"method": "r²SCAN", "program": "dft", "energy_above_hull_meV_per_atom": 0, "magnetic_order": "none"}, "notes_on_the_results": {"notes": ["The remaining notes are on the crystal's structure and ground state.", "At its size, the gap in r²SCAN is typically 20 to 40% too narrow, by our tests, and can be under half the real one."]}, "run_times": {"this_property": ["r²SCAN relaxation in a fixed cell for the elastic constants, 3 runs (12 atoms, 4×4×4 k-mesh): from 12 s (2 steps) to 38 s (5 steps) on 4 vCPUs (AMD EPYC), summing to 88 s."]}}